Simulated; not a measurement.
{"formula": "RuRh2Ge4", "space_group": "C2/m", "property": "relaxed structure and formation energy", "method": {"name": "r²SCAN", "program": "dft", "known_error": "On alloys and other crystals with few anions or none in our tests, it missed measured formation enthalpies by 0.05 eV per atom and volumes by 1.5% on average. Its competing phases and elements may have used any of our builds. Put on one zero, their energies agreed within 0.13 meV per atom in nine of ten, but about one magnetic run in fifty ended in another state."}, "notes": ["A learned potential took the relaxation's first steps, and DFT finished it. No distortion of lower symmetry was looked for, except any that an order of spins or orbitals brings, so the crystal may be unstable against one.", "The hull is built from a list of measured and predicted phases of these elements, in the same method. Most of those were relaxed by a learned potential and then loosely by DFT, which in a few left the potential's cell as it was.", "In our tests the cohesive energies of 22 transition metals missed by 0.4 eV per atom on average, and a compound carries its elements' errors in proportion.", "The states at the Fermi level are averaged over about 0.1 eV.", "A label such as Ge1 counts that element's sites, in the structure's order.", "The formation energy is relative to hcp Ru, fcc Rh and diamond Ge."], "values": {"formation_energy_eV_per_atom": -0.336, "energy_above_hull_meV_per_atom": 116, "cohesive_energy_eV_per_atom": 5.01, "band_gap_eV": 0.0, "states_at_fermi_level_per_eV_per_atom": 0.41, "unenhanced_sommerfeld_coefficient_mJ_per_K2_per_mol_of_atoms": 0.97, "density_g_per_cm3": 8.4, "volume_Å3_per_atom": 16.88, "magnetic_order": "none", "dimensions_of_bonding": 3, "is_polar": false, "nearest_neighbours_Å": {"Rh–Ge": 2.37, "Ru–Ge": 2.46}, "neighbours": {"Ru": "6 Ge (4 at 2.46 and 2 at 2.47 Å), 2 Rh at 3.02 Å and 2 Ru at 3.16 Å", "Rh": "6 Ge at 2.37 to 2.62 Å, 1 Ru at 3.02 Å and 2 Rh at 3.05 Å", "Ge1": "3 Rh (2 at 2.45 and 1 at 2.62 Å), 1 Ru at 2.47 Å and 2 Ge at 2.84 Å", "Ge2": "3 Rh (1 at 2.37 and 2 at 2.56 Å) and 2 Ru at 2.46 Å"}, "lowest_mixture_of_other_formulas": [{"formula": "RhGe", "space_group": "Pnma", "share_of_atoms": 0.571, "formation_energy_eV_per_atom": -0.558, "structure_is_from": "the Materials Project"}, {"formula": "Ru2Ge3", "space_group": "Pbcn", "share_of_atoms": 0.357, "formation_energy_eV_per_atom": -0.326, "structure_is_from": "the Materials Project"}, {"formula": "Ge", "share_of_atoms": 0.071}], "energy_above_that_mixture_meV_per_atom": 99}, "structure": {"cell": {"a": 12.696, "b": 3.163, "c": 6.495, "beta": 115.06}, "sites": [["Ru", "2a", 0, 0, 0], ["Rh", "4i", 0.2573, 0, 0.3057], ["Ge", "4i", 0.1531, 0, 0.8612], ["Ge", "4i", 0.4001, 0, 0.6875]], "relaxed_in": "r²SCAN", "before_relaxation": {"source": "a calculated one from the Alexandria database", "space_group": "C2/m", "cell": {"a": 12.798, "b": 3.176, "c": 6.571, "beta": 115.05}, "sites": [["Ru", "2a", 0, 0, 0], ["Rh", "4i", 0.2571, 0, 0.3058], ["Ge", "4i", 0.1523, 0, 0.8612], ["Ge", "4i", 0.401, 0, 0.6866]]}}, "notes_on_the_results": {"notes": ["The crystal lies 116 meV per atom above another structure of this formula, one from our own calculations in space group I4_1/a. That structure has a formation energy of −0.452 eV per atom and 15.7 Å³ per atom, and is listed with 14 atoms in its primitive cell. On its own mesh of k-points, that structure's gap is 0.2 eV in r²SCAN (a full calculation, which looks between those k-points, may find it up to 1 eV narrower, or closed).", "No lower state came from starting with parallel or opposed spins."]}, "run_times": {"relaxation_and_ground_state": ["The learned potential PET-MAD, first guess at the structure, which DFT may not use (7 atoms): 11 s on 4 vCPUs (AMD EPYC).", "r²SCAN single point, 9 runs (7 atoms): from 9 s (288 k-points, light settings) to 52 s (288 k-points, spin-polarised, light settings) on 4 vCPUs (Intel Xeon), summing to 3.1 min.", "r²SCAN single point, 5 runs: from 10 s (7 atoms, 864 k-points) to 22 s (14 atoms, 216 k-points, spin-polarised, light settings) on 16 vCPUs (Intel Xeon), summing to 83 s.", "r²SCAN relaxation, 2 runs (7 atoms): 18 s (384 k-points, 8 steps) and 19 s (864 k-points, 5 steps) on 16 vCPUs (Intel Xeon).", "r²SCAN single point with band energies (7 atoms, 432 k-points, bands at 482 k-points): 9 s on 16 vCPUs (Intel Xeon).", "Together these used 47 vCPU-minutes."]}}